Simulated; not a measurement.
{"formula": "BaMgIrZn2", "space_group": "P4/mmm", "property": "Mössbauer parameters", "of": {"nucleus": "193Ir"}, "method": {"name": "r²SCAN", "program": "dft", "known_error": "These runs use's own PAW data, which differ from the ground state's."}, "notes": ["Spin–orbit coupling is left out, which can move the gradients at and beside Ir. In our tests it moved some heavy elements' by next to nothing, and Bi's in Bi₂Se₃ by over half."], "structure": {"cell": {"a": 4.932, "c": 4.959}, "sites": [["Ba", "1a", 0, 0, 0], ["Mg", "1c", 0.5, 0.5, 0], ["Ir", "1d", 0.5, 0.5, 0.5], ["Zn", "2e", 0, 0.5, 0.5]], "relaxed_in": "r²SCAN", "starting_structure": "a calculated one from the Alexandria database"}, "values": {"sites": {"Ir": {"isomer_shift_mm_per_s": 0.52, "quadrupole_splitting_mm_per_s": 2.03, "Vzz_1e21_V_per_m2": 13.2, "asymmetry": 0, "Vzz_axis": "along c (towards a neighbouring Mg)"}}}, "ground_state": {"method": "r²SCAN", "program": "dft", "energy_above_hull_meV_per_atom": 32, "magnetic_order": "none"}, "notes_on_the_results": {"notes": ["The parameters are for atoms at rest. Velocities are for the γ ray of 73 keV. The splitting has the sign of eQVzz, for the ground level's tabulated quadrupole moment Q of +751 mb (Stone, IAEA, INDC(NDS)-0833, 2021).", "By Löwdin's projections in the DFT code, Ir's d orbitals hold 8.66 electrons, and dxy + dx²−y² − (dxz + dyz)/2 − dz² is −0.11, with z along the axis of Vzz. These counts move charge from anions to cations, so they compare only between sites with like neighbours, and to about 0.03 electron. A positive imbalance makes Vzz more positive, but uneven p orbitals, which aren't counted, often outweigh it.", "The isomer shift is against Ir metal, from the density at the nucleus by a straight line that is fitted to the measured shifts of 7 sites. So few sites make the known error itself unsure, and five of them are complex ions, which we calculated in salts of our own choice."]}, "run_times": {"this_property": ["r²SCAN single point with electric field gradients (5 atoms, 3,168 k-points): 42 s on 4 vCPUs (Intel Xeon).", "r²SCAN single point with electric field gradients on a coarser k-mesh as a check (5 atoms, 1,458 k-points): 18 s on 4 vCPUs (Intel Xeon).", "r²SCAN single point (5 atoms, 686 k-points): 16 s on 4 vCPUs (AMD EPYC).", "Together these used 5.1 vCPU-minutes."]}}